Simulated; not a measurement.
{"formula": "Fe3Al2Si3O12", "space_group": "Cc", "property": "orbital make-up of the electronic states", "method": {"name": "r²SCAN+U (U = 2.5 eV on Fe), with Löwdin's projections of the states", "program": "our DFT code", "known_error": "In our tests on eleven compounds of Cr to Ni, VASP's U, which acts on other orbitals than our DFT code's, gave the d states 1 to 9 points more of the valence edge, in one made the lowest empty state another band's, and moved the d states' centre up by up to 0.4 eV and the anion's p down by up to 0.6 in the five where those were compared, while another choice of orbitals often changes a share by 10 to 60% of itself."}, "notes": ["Our DFT code projects the states on free atoms' orbitals, made orthogonal by Löwdin's method, and our own script averages over energy, so counts and shares are approximate.", "A shell's centre is the mean energy of the middle 80% of its filled states, over all its element's atoms, and its marks are the means around their 10% and 90% points. Its count includes its share of the bonds, so a formally empty shell has one too.", "What a shell has below the lowest energy that is counted, as in the 2s bands of N, O and F, is left out, so its count can be short.", "Energies are from the valence-band top, and states are counted down to −12 eV. A shell may have gaps between its marks, so its centre is a mean and needn't be a level. Weight in a distant band can pull a mark far out, and the centre too.", "The U lowers the filled states of the shell that it acts on and raises the empty ones, so these figures depend on its size.", "The shares of the highest filled and the lowest empty state are means over any states that are degenerate with them. Those within 0.3 eV can differ, since a flatter band nearby can outweigh that state.", "The rest of the states lies in shells that aren't named, such as most elements' outer s, or in no orbital, as between the atoms. Most metals' empty p shells aren't projected on, so their neighbours' counts and shares take in part of that weight.", "The remaining notes are on the crystal's structure and ground state.", "The measured crystal that matches it was made under high pressure, and may be only metastable at normal pressure.", "In our tests on oxides, the gap in r²SCAN with a U missed measured ones by 0.5 eV on average, and was about as often too wide as too narrow.", "r²SCAN+U can choose the wrong magnetic order, or give one to a crystal that really has none.", "With a U, an order of the d orbitals can distort a crystal far more than it really does."], "caution": "The crystal's structure or ground state is in some doubt; see the notes after the results.", "values": {"filled_shells": {"Fe 3d": {"electrons_per_atom": 6.2, "centre_eV": -3.38, "lower_mark_eV": -5.8, "upper_mark_eV": -0.4}, "Al 3p": {"electrons_per_atom": 0.7, "centre_eV": -6.27, "lower_mark_eV": -8.3, "upper_mark_eV": -3.9}, "Si 3p": {"electrons_per_atom": 0.9, "centre_eV": -6.07, "lower_mark_eV": -7.6, "upper_mark_eV": -3.6}, "O 2p": {"electrons_per_atom": 5.2, "centre_eV": -4.44, "lower_mark_eV": -7.5, "upper_mark_eV": -2.0}}, "shares_within_0.3_eV_of_the_valence_band_top_percent": {"Fe 3d": 93, "O 2p": 6, "the rest": 1}, "shares_within_0.3_eV_of_the_conduction_band_bottom_percent": {"Fe 3d": 94, "O 2p": 3, "the rest": 2}, "shares_of_the_highest_filled_state_percent": {"Fe 3d": 94, "O 2p": 5, "the rest": 1}, "shares_of_the_lowest_empty_state_percent": {"Fe 3d": 92, "O 2p": 4, "the rest": 3}}, "structure": {"cell": {"a": 16.314, "b": 11.537, "c": 11.535, "beta": 134.99}, "sites": [["Fe", "4a", 0, 0.0018, 0], ["Fe", "4a", 0.0002, 0.4979, 0.2502], ["Fe", "4a", 0.123, 0.2524, 0.2493], ["Fe", "4a", 0.2464, 0.375, 0.6198], ["Fe", "4a", 0.2509, 0.1249, 0.125], ["Fe", "4a", 0.3731, 0.2479, 0.9995], ["Al", "4a", 0.2479, 0.0009, 0.373], ["Al", "4a", 0.2488, 0.4985, 0.8726], ["Al", "4a", 0.4965, 0.2512, 0.8723], ["Al", "4a", 0.499, 0.2497, 0.3744], ["Si", "4a", 0.123, 0.2495, 0.7472], ["Si", "4a", 0.2474, 0.125, 0.6235], ["Si", "4a", 0.2483, 0.375, 0.1239], ["Si", "4a", 0.373, 0.2504, 0.4973], ["Si", "4a", 0.4971, 0.0003, 0.9971], ["Si", "4a", 0.4969, 0.4997, 0.2469], ["O", "4a", 0.0324, 0.1994, 0.5598], ["O", "4a", 0.0327, 0.2982, 0.7548], ["O", "4a", 0.0447, 0.4024, 0.453], ["O", "4a", 0.0464, 0.0972, 0.8874], ["O", "4a", 0.0947, 0.0486, 0.2544], ["O", "4a", 0.0952, 0.4531, 0.1863], ["O", "4a", 0.1502, 0.2163, 0.4777], ["O", "4a", 0.1505, 0.2855, 0.076], ["O", "4a", 0.1983, 0.0338, 0.6712], ["O", "4a", 0.2003, 0.4657, 0.9779], ["O", "4a", 0.2125, 0.3471, 0.7864], ["O", "4a", 0.2144, 0.1526, 0.8874], ["O", "4a", 0.2813, 0.3477, 0.4532], ["O", "4a", 0.2829, 0.1527, 0.3581], ["O", "4a", 0.296, 0.0347, 0.5741], ["O", "4a", 0.2984, 0.4656, 0.2707], ["O", "4a", 0.3449, 0.2151, 0.7704], ["O", "4a", 0.3453, 0.2831, 0.173], ["O", "4a", 0.4001, 0.0489, 0.9914], ["O", "4a", 0.4002, 0.4488, 0.0601], ["O", "4a", 0.4467, 0.4026, 0.7862], ["O", "4a", 0.4489, 0.0975, 0.3583], ["O", "4a", 0.4637, 0.2025, 0.686], ["O", "4a", 0.4643, 0.2995, 0.4918]], "relaxed_in": "r²SCAN+U (U = 2.5 eV on Fe)", "starting_structure": "a measured one from the Crystallography Open Database"}, "ground_state": {"method": "r²SCAN+U", "program": "our DFT code", "energy_above_hull_meV_per_atom": 0, "magnetic_order": "ferrimagnetic", "kind_of_order_is_decided_in_this_method": false}, "notes_on_the_results": {"notes": ["The remaining notes are on the crystal's structure and ground state.", "The crystal's structure is within 0.1 Å of space group Ia-3d.", "The crystal's relaxation began in space group Ia-3d with 80 atoms in the primitive cell, and didn't keep that symmetry.", "The magnetic order is undecided, since the lowest states are too close to rank with confidence. Its opposed Fe moments are equal, as in an antiferromagnet, and it counts as ferrimagnetic only because no symmetry relates their sites.", "The electrons with a U may settle in several states, and this is the lowest that a search found in this cell."]}, "run_times": {"this_property": ["Our DFT code, r²SCAN+U single point with density of states (80 atoms, 3×3×3 k-mesh, 7×7×7 k-mesh for the density of states, spin-polarised): 30 min on 16 vCPUs (AMD EPYC)."]}}